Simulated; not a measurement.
{"formula": "C10H14AuF3N5O2P", "space_group": "P-1", "property": "Bader charges", "method": {"name": "r²SCAN+rVV10, with Bader's analysis of the density", "program": "our DFT code", "known_error": "In our tests on over 100 crystals, our DFT code's and VASP's mean charges of an element differed by 0.01 e in the median, and by about 0.3 e at most, in perchlorates, where our DFT code's match a calculation with all the electrons."}, "notes": ["Sites are numbered by element in the order of the structure's list, and are given only where an element's atoms differ by 0.05 e or more.", "A Bader charge is not an oxidation state: in a salt it's usually smaller, and in an alloy it also counts how the atoms share the space.", "Our own script averages the atoms' charges, and gives any maximum of the density on a bond between two like atoms of a non-metal or metalloid to those atoms.", "The values leave out spin–orbit coupling.", "The remaining notes are on the crystal's structure and ground state.", "In a crystal of molecules, the gap in r²SCAN+rVV10 was typically 35 to 45% narrower than by G₀W₀ in our tests."], "values": {"mean_charges_e": {"Au": 0.1, "C": 0.64, "P": 2.09, "O": -1.27, "N": -1.31, "H": 0.18, "F": -0.68}, "charges_of_unlike_sites_e": {"C1": -0.7, "C2": -0.73, "C3": 1.16, "C4": 1.05, "C5": 1.08, "C6": 0.43, "C7": 1.18, "C8": 1.82, "C9": 1.87, "C10": -0.71, "N1": -1.29, "N2": -1.28, "N3": -1.3, "N4": -1.37, "N5": -1.32, "H1": 0.09, "H2": 0.08, "H3": 0.06, "H4": 0.05, "H5": 0.07, "H6": 0.07, "H7": 0.1, "H8": 0.23, "H9": 0.56, "H10": 0.51, "H11": 0.47, "H12": 0.09, "H13": 0.07, "H14": 0.05}, "mean_basin_volumes_Å3": {"Au": 31.1, "C": 8.3, "P": 9.3, "O": 18.1, "N": 15.2, "H": 5.5, "F": 15.5}}, "structure": {"cell": {"a": 6.825, "b": 7.585, "c": 15.252, "alpha": 104.66, "beta": 103.03, "gamma": 93.37}, "sites": [["Au", "2i", 0.234, 0.4045, 0.1802], ["C", "2i", 0.1075, 0.4727, 0.3875], ["C", "2i", 0.1458, 0.0946, 0.2972], ["C", "2i", 0.2252, 0.9276, 0.056], ["C", "2i", 0.2379, 0.6313, 0.0374], ["C", "2i", 0.2576, 0.3428, 0.977], ["C", "2i", 0.2623, 0.6094, 0.9474], ["C", "2i", 0.2754, 0.7649, 0.9142], ["C", "2i", 0.3156, 0.1202, 0.5956], ["C", "2i", 0.3207, 0.1746, 0.7016], ["C", "2i", 0.4997, 0.3511, 0.3839], ["P", "2i", 0.2435, 0.3302, 0.3135], ["O", "2i", 0.307, 0.3412, 0.7351], ["O", "2i", 0.3421, 0.0498, 0.7403], ["N", "2i", 0.2181, 0.7903, 0.0951], ["N", "2i", 0.2365, 0.4617, 0.0548], ["N", "2i", 0.2529, 0.9249, 0.9714], ["N", "2i", 0.274, 0.4262, 0.9112], ["N", "2i", 0.3087, 0.7595, 0.8302], ["H", "2i", -0.0127, 0.067, 0.2584], ["H", "2i", 0.0489, 0.5321, 0.651], ["H", "2i", 0.1112, 0.4255, 0.4497], ["H", "2i", 0.1585, 0.0691, 0.3656], ["H", "2i", 0.1777, 0.6149, 0.4083], ["H", "2i", 0.2065, 0.0619, 0.0982], ["H", "2i", 0.2329, 0.0027, 0.2581], ["H", "2i", 0.2608, 0.196, 0.9673], ["H", "2i", 0.2905, 0.3679, 0.8436], ["H", "2i", 0.3301, 0.8772, 0.8116], ["H", "2i", 0.3338, 0.6397, 0.7895], ["H", "2i", 0.4199, 0.7517, 0.653], ["H", "2i", 0.4223, 0.5124, 0.6043], ["H", "2i", 0.497, 0.3238, 0.4506], ["F", "2i", 0.2068, 0.2253, 0.5485], ["F", "2i", 0.2376, 0.9455, 0.5519], ["F", "2i", 0.5063, 0.142, 0.5847]], "relaxed_in": "r²SCAN+rVV10", "starting_structure": "a measured one from the Crystallography Open Database"}, "ground_state": {"method": "r²SCAN+rVV10", "program": "our DFT code", "energy_above_hull_meV_per_atom": 289, "magnetic_order": "none"}, "notes_on_the_results": {"notes": ["The basins leave out 3% of the cell, where the density is under 0.001 electrons per bohr³.", "The remaining notes are on the crystal's structure and ground state.", "Its volume ends 9% smaller than in the measured structure from which it began. The calculation leaves out thermal and zero-point expansion."]}, "run_times": {"this_property": ["Our DFT code, r²SCAN+rVV10 single point with Bader charges (72 atoms, 60 k-points): 2.4 min on 16 vCPUs (Intel Xeon)."]}}